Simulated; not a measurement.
{"formula": "WSi2", "space_group": "I4/mmm", "property": "electron–phonon coupling and superconductivity", "method": {"name": "Harmonic phonons and their coupling to the electrons by linear response in PBEsol, with spin–orbit coupling, and then the isotropic Eliashberg equations, with an assumed μ* of 0.13, the conventional value (arXiv:cond-mat/9604124), which we take at the phonons' root mean square energy", "program": "dft", "known_error": "In our tests on 11 heavy superconductors it gave 0.4 to 3.4 times the measured transition temperatures, and typically 0.8 times."}, "notes": ["The mesh of phonons stands for a supercell 12 Å wide. The electrons' smearing of 0.4 eV, with which the phonons were calculated, can hide a weak charge-density wave.", "A transition temperature of zero means that none was found down to 0.1 K.", "It's in PBEsol since the DFT code's linear response in r²SCAN doesn't take spin–orbit coupling."], "caution": "Some of these results are doubtful; see the notes after them.", "structure": {"cell": {"a": 3.212, "c": 7.803}, "sites": [["W", "2a", 0, 0, 0], ["Si", "4e", 0, 0, 0.3349]], "relaxed_in": "r²SCAN", "starting_structure": "a measured one from the Crystallography Open Database"}, "values": {"electron_phonon_coupling_lambda": 0.08, "lambda_by_the_element_that_moves": {"W": 0.04, "Si": 0.04}, "three_lowest_branches_share_of_lambda_percent": 57, "most_strongly_coupled_share_of_the_zone_that_gives_half_of_lambda_percent": 13, "superconducting_temperature_K": 0.0, "superconducting_temperature_at_other_mu_star_K": {"0.10": 0, "0.16": 0}, "superconducting_temperature_anisotropic_K": 0.0, "sommerfeld_coefficient_with_phonon_enhancement_mJ_per_K2_per_mol_of_formula_units": 0.57, "states_of_both_spins_at_fermi_level_per_eV_per_atom": 0.07, "plasma_energy_eV": 2.7, "root_mean_square_fermi_speed_1e6_m_per_s": 0.71, "coupling_weighted_logarithmic_mean_phonon_energy_meV": 24, "coupling_weighted_root_mean_square_phonon_energy_meV": 31, "lambda_times_mean_square_phonon_energy_meV2": 81, "phonon_energy_below_which_half_of_lambda_lies_meV": 22, "highest_phonon_energy_meV": 57}, "measured": ["The measured resistivity is 11.2 μΩ cm, along c, at 300 K, on a single crystal (Koster et al., Chemistry of Materials, 2023).", "The measured resistivity is 14.3 μΩ cm, in the basal plane, at 300 K, on a single crystal (Koster et al., Chemistry of Materials, 2023).", "A measured resistivity includes scattering by defects, and in a magnet by spins.", "Measured: plasma energy 1.7 eV (in the basal plane, optical).", "Measured: plasma energy 1.8 eV (along c, optical)."], "ground_state": {"method": "r²SCAN", "program": "dft", "energy_above_hull_meV_per_atom": 0, "magnetic_order": "none"}, "notes_on_the_results": {"notes": ["The values aren't for the structure given, but for the one to which it relaxes again in PBEsol without spin–orbit coupling, where its volume is 0.4% smaller.", "With an eighth of the points on the mesh for the Fermi surface, λ comes out 1% higher. The full mesh's density of states is within 3% of the converged one. The phonons' own mesh wasn't refined. The phonons were calculated directly at only some of the wavevectors that would double the primitive cell, so an instability there could be missed. They are only interpolated at q = (0.5, 0, 0.5) in the reciprocal axes of the cell that is given.", "The remaining notes are on the crystal's structure and ground state.", "Learned potentials relaxed some other structures of this formula and put them higher, and DFT didn't calculate them, so one may still be lower."]}, "run_times": {"this_property": ["PBEsol single point (3 atoms, 200 k-points): 1 s on 4 vCPUs (AMD EPYC).", "PBEsol relaxation, 2 runs (3 atoms): 7 s (972 k-points, 5 steps) and 13 s (5,400 k-points, 4 steps) on 4 vCPUs.", "PBEsol+SOC DFPT electron–phonon coupling with its ground state, Boltzmann resistivity and Eliashberg equations (3 atoms, 864 k-points, 32-point q-mesh, 16,384-point fine k- and q-mesh): 11 min on 60 vCPUs (AMD EPYC).", "Together these used 11 vCPU-hours."]}}